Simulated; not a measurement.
{"formula": "Au6ZnIn", "space_group": "Fmmm", "property": "electric field gradients and quadrupole couplings", "method": {"name": "r²SCAN", "program": "dft", "known_error": "In our tests on 74 crystals, 83 quadrupole couplings of various elements lay typically 10% from the measured ones, and within 25% four times in five, though small ones can be far off."}, "notes": ["Spin–orbit coupling is left out, which can move the gradients at and beside Au and In. In our tests it moved some heavy elements' by next to nothing, and Bi's in Bi₂Se₃ by over half."], "caution": "Some of these results are doubtful; see the notes after them.", "structure": {"cell": {"a": 6.965, "b": 7.192, "c": 11.397}, "sites": [["Au", "8i", 0, 0, 0.2422], ["Au", "16j", 0.25, 0.25, 0.1231], ["Zn", "4a", 0, 0, 0], ["In", "4b", 0, 0, 0.5]], "relaxed_in": "r²SCAN", "starting_structure": "a calculated one from the Alexandria database"}, "values": {"sites": null}, "ground_state": {"method": "r²SCAN", "program": "dft", "energy_above_hull_meV_per_atom": 47, "magnetic_order": "none"}, "notes_on_the_results": {"notes": ["The gradients are for atoms at rest. Vzz is the tensor's principal value of largest size, in 10²¹ V/m², and η its asymmetry. C_Q is the size of eQVzz/h, for ¹⁹⁷Au, which has spin 3/2 and Q = +547 mb (Stone, IAEA, INDC(NDS)-0833, 2021). A site's number counts its element's sites in the structure's order. None is given as a value, since a gradient at Au didn't settle.", "The gradient at Au1 didn't settle, since its Vzz of about +0.37 changes by 0.12 on a coarser mesh of k-points.", "At Au2, Vzz = −16.6 along c (towards a neighbouring Au) and η = 0.38, so ¹⁹⁷Au has C_Q = 219 MHz and its NQR line at 112 MHz.", "By Löwdin's projections, Au2's d orbitals hold 9.74 electrons, and dxy + dx²−y² − (dxz + dyz)/2 − dz² is 0.00, with z along the axis of Vzz. These counts move charge from anions to cations, so they compare only between sites with like neighbours, and to about 0.03 electron. A positive imbalance makes Vzz more positive, but uneven p orbitals, which aren't counted, often outweigh it.", "Vzz at other sites: Zn −2.81, In −2.59.", "At another element's site that isn't called unsure, a coarser mesh of k-points may change the gradient by up to a quarter, or by 0.04 × 10²¹ V/m² where it is small."]}, "run_times": {"this_property": ["r²SCAN single point with electric field gradients, 2 runs (8 atoms, 800 eV cutoff): 39 s (1,440 k-points) and 65 s (2,880 k-points) on 16 vCPUs (AMD EPYC).", "r²SCAN single point (8 atoms, 720 k-points): 40 s on 4 vCPUs (AMD EPYC).", "Together these used 30 vCPU-minutes."]}}